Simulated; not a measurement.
{"series": "Ions by the loss of O from ReOₙCl, in the gas", "what_changes": "the number of O ligands, n", "about": "These values are gathered from the members' own records, and the series may have further members that aren't given here. A pair of members is compared in the methods that have both. The methods disagree on it if two put it in opposite orders, each by more than any stated margin, and it's otherwise too close to tell if one is within that margin. Signs are counted likewise. A percentage is null where the mean size is within the margin. Agreement between methods doesn't show that they're right.", "quantities": [{"quantity": "the threshold at 0 K of dissociative attachment, with the electron on what is lost, in eV", "methods_and_checks": ["A threshold is the least energy that an electron has to bring for the parts at rest, with no barrier or resonance calculated, and a negative one means that the step gives out energy. Single points in PySCF, in a triple-zeta basis with diffuse functions (quadruple zeta for CCSD(T)), on ωB97X-D3(BJ) structures, with a shared spin–orbit shift and, unless the value is vertical, zero-point energy. A member may never have been made. Each ion has the lowest form that any start reached. Other isomers weren't searched for, and may lie lower. Thresholds of attachment aren't checked against measurements."], "members": [{"member": "e⁻ + ReOCl → ReCl + O⁻", "note": "The methods disagree on the spin of ReCl: in CCSD(T) the septet, at the anion's structure, is 0.11 eV below the relaxed quintet that is given, in electronic energy. The methods disagree on the spin of ReCl: the septet is lower in PBE0-D3(BJ) and r²SCAN-D4, by up to 0.31 eV. The relaxed ReCl is taken as the quintet in every method.", "ωB97M-V": 4.93, "PBE0-D3(BJ)": 5.2, "r²SCAN-D4": 5.64, "B2GP-PLYP-D3(BJ)": 5.45, "CCSD(T)": 5.22}, {"member": "e⁻ + ReO2Cl → ReOCl + O⁻", "ωB97M-V": 5.12, "PBE0-D3(BJ)": 5.25, "r²SCAN-D4": 5.52, "B2GP-PLYP-D3(BJ)": 5.65, "CCSD(T)": 5.45}, {"member": "e⁻ + ReO3Cl → ReO2Cl + O⁻", "ωB97M-V": 4.2, "PBE0-D3(BJ)": 4.57, "r²SCAN-D4": 4.91, "B2GP-PLYP-D3(BJ)": 4.78, "CCSD(T)": 4.51}], "agreement": {"margin": 0.05, "all methods": {"on_each_member's_sign": {"agree": 3, "disagree": 0}, "on_each_pair's_order": {"agree": 2, "disagree": 1}}, "PBE0-D3(BJ) against ωB97M-V": {"on_each_member's_sign": {"agree": 3, "disagree": 0}, "on_each_pair's_order": {"agree": 2, "disagree": 0, "too_close_to_tell": 1}, "mean_difference": 0.257, "mean_absolute_difference_as_percent_of_the_mean_size": 5.4, "mean_absolute_difference_in_changes_between_members_as_percent_of_their_mean_size": 26.1}, "r²SCAN-D4 against ωB97M-V": {"on_each_member's_sign": {"agree": 3, "disagree": 0}, "on_each_pair's_order": {"agree": 2, "disagree": 1}, "mean_difference": 0.607, "mean_absolute_difference_as_percent_of_the_mean_size": 12.8, "mean_absolute_difference_in_changes_between_members_as_percent_of_their_mean_size": 33.7}, "B2GP-PLYP-D3(BJ) against ωB97M-V": {"on_each_member's_sign": {"agree": 3, "disagree": 0}, "on_each_pair's_order": {"agree": 3, "disagree": 0}, "mean_difference": 0.543, "mean_absolute_difference_as_percent_of_the_mean_size": 11.4, "mean_absolute_difference_in_changes_between_members_as_percent_of_their_mean_size": 6.5}, "CCSD(T) against ωB97M-V": {"on_each_member's_sign": {"agree": 3, "disagree": 0}, "on_each_pair's_order": {"agree": 3, "disagree": 0}, "mean_difference": 0.31, "mean_absolute_difference_as_percent_of_the_mean_size": 6.5, "mean_absolute_difference_in_changes_between_members_as_percent_of_their_mean_size": 4.3}}}, {"quantity": "the threshold at 0 K of dissociative ionisation, in eV", "methods_and_checks": ["A threshold is the least energy that an electron has to bring for the parts at rest, with no barrier or resonance calculated, and a negative one means that the step gives out energy. Single points in PySCF, in a triple-zeta basis with diffuse functions (quadruple zeta for CCSD(T)), on ωB97X-D3(BJ) structures, with a shared spin–orbit shift and, unless the value is vertical, zero-point energy. A member may never have been made. Each ion has the lowest form that any start reached. Other isomers weren't searched for, and may lie lower. The check that follows covers only the members that are marked as within it. On 16 measured thresholds of dissociative ionisation (of halomethanes, three hydrides and three carbonyls), ωB97M-V is off by a mean of 0.25 eV (2.1%), which passes the limit of 3% that was set beforehand, as do its trends."], "members": [{"member": "e⁻ + ReOCl → ReCl⁺ + O + 2 e⁻", "note": "CCSD(T) is unsure, since its triples move it by 0.78 eV for this value. The spin–orbit shift, which is only rough for a transition metal's ions, is 0.39 eV for this value.", "ωB97M-V": 14.53, "PBE0-D3(BJ)": 14.32, "r²SCAN-D4": 14.79, "B2GP-PLYP-D3(BJ)": 14.79, "CCSD(T)": 14.54}, {"member": "e⁻ + ReO2Cl → ReOCl⁺ + O + 2 e⁻", "note": "CCSD(T) is unsure, since its triples move it by 0.67 eV for this value.", "ωB97M-V": 15.69, "PBE0-D3(BJ)": 15.51, "r²SCAN-D4": 15.85, "B2GP-PLYP-D3(BJ)": 16.08, "CCSD(T)": 15.8}, {"member": "e⁻ + ReO3Cl → ReO2Cl⁺ + O + 2 e⁻", "ωB97M-V": 15.6, "PBE0-D3(BJ)": 15.64, "r²SCAN-D4": 15.94, "B2GP-PLYP-D3(BJ)": 15.88, "CCSD(T)": 15.7}], "agreement": {"margin": 0.05, "all methods": {"on_each_member's_sign": {"agree": 3, "disagree": 0}, "on_each_pair's_order": {"agree": 2, "disagree": 1}}, "PBE0-D3(BJ) against ωB97M-V": {"on_each_member's_sign": {"agree": 3, "disagree": 0}, "on_each_pair's_order": {"agree": 2, "disagree": 1}, "mean_difference": -0.117, "mean_absolute_difference_as_percent_of_the_mean_size": 0.9, "mean_absolute_difference_in_changes_between_members_as_percent_of_their_mean_size": 21.6}, "r²SCAN-D4 against ωB97M-V": {"on_each_member's_sign": {"agree": 3, "disagree": 0}, "on_each_pair's_order": {"agree": 2, "disagree": 1}, "mean_difference": 0.253, "mean_absolute_difference_as_percent_of_the_mean_size": 1.7, "mean_absolute_difference_in_changes_between_members_as_percent_of_their_mean_size": 15.5}, "B2GP-PLYP-D3(BJ) against ωB97M-V": {"on_each_member's_sign": {"agree": 3, "disagree": 0}, "on_each_pair's_order": {"agree": 3, "disagree": 0}, "mean_difference": 0.31, "mean_absolute_difference_as_percent_of_the_mean_size": 2.0, "mean_absolute_difference_in_changes_between_members_as_percent_of_their_mean_size": 11.2}, "CCSD(T) against ωB97M-V": {"on_each_member's_sign": {"agree": 3, "disagree": 0}, "on_each_pair's_order": {"agree": 3, "disagree": 0}, "mean_difference": 0.0733, "mean_absolute_difference_as_percent_of_the_mean_size": 0.5, "mean_absolute_difference_in_changes_between_members_as_percent_of_their_mean_size": 8.6}}}, {"quantity": "the threshold at 0 K of dissociative attachment, with the electron on what remains, in eV", "methods_and_checks": ["A threshold is the least energy that an electron has to bring for the parts at rest, with no barrier or resonance calculated, and a negative one means that the step gives out energy. Single points in PySCF, in a triple-zeta basis with diffuse functions (quadruple zeta for CCSD(T)), on ωB97X-D3(BJ) structures, with a shared spin–orbit shift and, unless the value is vertical, zero-point energy. A member may never have been made. Each ion has the lowest form that any start reached. Other isomers weren't searched for, and may lie lower. Thresholds of attachment aren't checked against measurements."], "members": [{"member": "e⁻ + ReOCl → ReCl⁻ + O", "note": "CCSD(T) is unsure, since its triples move it by 0.66 eV for this value. The spin–orbit shift, which is only rough for a transition metal's ions, is 0.39 eV for this value.", "ωB97M-V": 4.84, "PBE0-D3(BJ)": 5.02, "r²SCAN-D4": 5.54, "B2GP-PLYP-D3(BJ)": 5.27, "CCSD(T)": 4.9}, {"member": "e⁻ + ReO2Cl → ReOCl⁻ + O", "ωB97M-V": 4.46, "PBE0-D3(BJ)": 4.63, "r²SCAN-D4": 5.07, "B2GP-PLYP-D3(BJ)": 4.88, "CCSD(T)": 4.62}, {"member": "e⁻ + ReO3Cl → ReO2Cl⁻ + O", "note": "ωB97M-V is 0.37 eV from CCSD(T) for this value, so the main value is unsure. CCSD(T) is unsure, since its triples move it by 0.72 eV for this value.", "ωB97M-V": 3.14, "PBE0-D3(BJ)": 3.48, "r²SCAN-D4": 4.02, "B2GP-PLYP-D3(BJ)": 3.86, "CCSD(T)": 3.51}], "agreement": {"margin": 0.05, "all methods": {"on_each_member's_sign": {"agree": 3, "disagree": 0}, "on_each_pair's_order": {"agree": 3, "disagree": 0}}, "PBE0-D3(BJ) against ωB97M-V": {"on_each_member's_sign": {"agree": 3, "disagree": 0}, "on_each_pair's_order": {"agree": 3, "disagree": 0}, "mean_difference": 0.23, "mean_absolute_difference_as_percent_of_the_mean_size": 5.5, "mean_absolute_difference_in_changes_between_members_as_percent_of_their_mean_size": 10.0}, "r²SCAN-D4 against ωB97M-V": {"on_each_member's_sign": {"agree": 3, "disagree": 0}, "on_each_pair's_order": {"agree": 3, "disagree": 0}, "mean_difference": 0.73, "mean_absolute_difference_as_percent_of_the_mean_size": 17.6, "mean_absolute_difference_in_changes_between_members_as_percent_of_their_mean_size": 15.9}, "B2GP-PLYP-D3(BJ) against ωB97M-V": {"on_each_member's_sign": {"agree": 3, "disagree": 0}, "on_each_pair's_order": {"agree": 3, "disagree": 0}, "mean_difference": 0.523, "mean_absolute_difference_as_percent_of_the_mean_size": 12.6, "mean_absolute_difference_in_changes_between_members_as_percent_of_their_mean_size": 17.6}, "CCSD(T) against ωB97M-V": {"on_each_member's_sign": {"agree": 3, "disagree": 0}, "on_each_pair's_order": {"agree": 3, "disagree": 0}, "mean_difference": 0.197, "mean_absolute_difference_as_percent_of_the_mean_size": 4.7, "mean_absolute_difference_in_changes_between_members_as_percent_of_their_mean_size": 18.2}}}]}